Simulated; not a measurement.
{"material": "amorphous In₇₁Zn₂₉ oxide", "nominal_atomic_percent": {"In": 30.15, "O": 57.54, "Zn": 12.31}, "how_its_cells_were_made": "The learned potential PET-MAD-S 1.6 cooled 6 melts of about 99 atoms (starting temperature 3100 to 3400 K) at 68 to 210 K/ps, with its pressure corrected to DFT's, to 45% of their starting temperature, and then to 300 K in a few ps. VASP, in r²SCAN+rVV10 without spin, then relaxed each glass's atoms and volume at 0 K. Springs kept the hot anions from pairing. So fast a quench leaves more disorder than a real glass has, and the composition may really crystallise or unmix.", "cell": "Number 4 of 6. One cell's values scatter about the glass's.", "atoms_in_the_cell": {"In": 30, "O": 57, "Zn": 12}, "structure": {"method": "A learned potential's quench, last relaxed in r²SCAN+rVV10 by our DFT code.", "cubic_cell_side_angstrom": 10.898, "positions_angstrom": {"In": [[7.51, 8.18, 10.02], [4.09, 1.41, 2.82], [2.18, 7.07, 6.55], [2.25, 7.52, 2.8], [4.03, 10.01, 5.13], [1.66, 3.89, 3.66], [4.38, 7.78, 9.82], [1.54, 6.71, 10.46], [5.23, 8.71, 2.14], [9.82, 6.74, 7.59], [7.45, 0.63, 4.07], [1.99, 9.45, 8.33], [4.08, 3.96, 6.43], [6.96, 9.03, 7.01], [0.77, 3.85, 7.53], [7.84, 1.15, 9.12], [9.47, 3.03, 3.03], [6.86, 5.17, 8.99], [5.13, 6.53, 4.62], [8.28, 8.48, 4.06], [10.36, 8.6, 1.4], [5.28, 10.84, 10.39], [0.54, 0.09, 3.36], [1.34, 3.04, 0.53], [1.75, 1.34, 5.94], [6.94, 2.9, 0.9], [9.59, 4.49, 10.09], [4.25, 4.78, 1.79], [2.33, 10.11, 0.5], [4.08, 3.9, 9.7]], "O": [[9.69, 0.31, 8.58], [3.86, 6.06, 6.2], [5.41, 4.08, 8.1], [4.02, 8.36, 3.8], [2.71, 3.6, 8.17], [7.93, 3.22, 9.94], [8.22, 10.27, 5.59], [8.57, 8.27, 8.21], [0.42, 2.12, 3.18], [0.28, 8.49, 7.58], [9.66, 9.9, 2.93], [0.17, 10.87, 5.45], [4.3, 1.8, 10.0], [0.53, 5.7, 6.64], [5.4, 0.75, 4.37], [2.8, 2.98, 2.12], [7.86, 4.31, 2.28], [4.2, 10.66, 1.48], [2.07, 3.39, 5.59], [8.65, 4.91, 7.77], [8.86, 7.19, 2.38], [6.65, 7.8, 5.27], [5.42, 4.47, 4.89], [5.63, 6.5, 2.45], [10.4, 3.98, 1.11], [2.67, 7.26, 8.74], [7.48, 1.73, 7.17], [0.24, 3.14, 9.49], [3.58, 9.82, 9.65], [8.25, 1.47, 2.3], [0.82, 8.99, 10.28], [1.7, 0.64, 7.98], [0.63, 6.84, 1.48], [1.19, 7.55, 4.62], [2.59, 9.15, 6.37], [8.02, 6.11, 10.6], [6.79, 10.17, 8.95], [5.44, 2.96, 2.38], [6.99, 9.7, 2.8], [3.96, 1.76, 6.57], [2.95, 5.55, 3.22], [2.63, 0.48, 4.15], [6.04, 7.16, 8.76], [1.23, 0.99, 0.16], [6.98, 0.91, 0.16], [10.63, 4.74, 3.73], [5.83, 8.76, 0.19], [9.53, 7.59, 5.52], [1.36, 9.44, 2.22], [2.62, 4.8, 0.09], [8.14, 2.7, 4.7], [5.57, 4.59, 0.12], [5.27, 10.15, 6.73], [3.23, 7.75, 0.77], [10.76, 6.05, 9.42], [10.41, 2.46, 6.62], [8.97, 9.39, 0.07]], "Zn": [[8.55, 3.3, 6.57], [3.36, 1.53, 8.4], [10.65, 6.23, 4.82], [7.34, 6.09, 1.59], [10.06, 9.37, 9.12], [10.08, 5.68, 2.07], [8.14, 10.62, 1.38], [5.78, 1.12, 6.54], [0.33, 1.2, 9.32], [9.5, 0.63, 6.56], [0.17, 8.97, 5.67], [6.68, 3.67, 3.82]]}}, "density": {"method": "The volume that VASP's r²SCAN+rVV10 gave after the learned potential's quench.", "known_error": "It was 4% from the measured density (root mean square) in 45 oxide glasses and dense films.", "g_per_cm3": 6.59}, "thermal_conductivity": {"method": "Calculated by the harmonic theory of Allen and Feldman, in r²SCAN+rVV10 without spin, by our plane-wave PAW DFT code. That relaxed the cell's atoms again at its volume, to 0.003 eV/Å, and found its force constants by perturbation theory, at 500 eV and Γ. They were interpolated to 4×4×4 wavevectors, with the long-ranged forces of the Born charges. A mode's diffusivity sums its couplings to the others by the heat flux, and we gave that sum's delta function a Gaussian's standard deviation of 0.96 meV, which is four spacings of the lower half of the modes. The modes have Bose–Einstein statistics, and the structure is frozen at every temperature. Anharmonicity, the long free paths of sound waves, any electrons' heat and a film's interfaces are left out.", "known_error": "It usually reads low, and it failed its check on films. For about 55 bulk oxide glasses at room temperature, it gave a median 0.8 of the measured value, and 0.65 to 1.1 for eight in ten. About a quarter of those were measured as diffusivities, which we multiplied by our own heat capacities. For 19 oxide and nitride films the median was 0.8 too, but that range was 0.5 to 1.6, and it predicted the changes between one laboratory's films no better than assuming none. In–Zn and In–Ga–Zn oxides read 0.45 to 0.75, and no oxide of Hf or Zr could be checked. Other temperatures are nearly unchecked, and the cold values can be much lower still, as Si₃N₄'s was at 100 K.", "cautions": ["Some of these results are doubtful; see the notes after them."], "at_300_k_w_per_m_k": 0.819, "along_x_y_and_z_at_300_k_w_per_m_k": [0.879, 0.773, 0.806], "by_temperature_w_per_m_k": {"100 K": 0.483, "150 K": 0.622, "200 K": 0.715, "250 K": 0.777, "300 K": 0.819, "400 K": 0.869, "500 K": 0.895, "600 K": 0.911}, "notes_on_the_results": {"cautions": ["In this cell, some interpolated modes away from Γ are imaginary, and are left out."]}}, "dielectric_response": {"method": "Perturbation theory in r²SCAN+rVV10 by our DFT code, on a shifted 2×2×2 mesh, with the ions' part from the harmonic modes at Γ. One soft mode can dominate that part in a cell.", "known_error": "These weren't themselves checked against measurements. In 356 oxide cells both constants were a median 2% above those of a method in VASP, whose static constant erred by about 25% against measured oxides. That one was 1.6 to 1.8 times too high for five of nine films with much La or Zr, and only 0.4 to 0.6 of the four highest measured constants, those of Nb₂O₅, SrTa₂O₆, LaLuO₃ and a bismuth borate.", "electronic_dielectric_constant": 4.5, "static_dielectric_constant": 16.4, "mean_born_charges_e": {"In": 3.24, "O": -2.15, "Zn": 2.12}}, "notes_on_the_results": {"remarks": ["2 of the 6 melts showed Bragg peaks at first, and ended amorphous only when cooled again, faster."]}, "run_times": ["r²SCAN+rVV10 relaxation, perturbation theory with a field and Allen–Feldman sums in our DFT code (99 atoms): 668 s on 16 vCPUs (AMD EPYC)."]}